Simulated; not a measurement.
{"fragment": "CCHCHCHC", "formula": "C5H3", "face": "Ru(10-11)", "about": "Part of a network of reactions for the thermal atomic layer deposition of Ru on itself. The slab was cut from the crystal at rev-vdW-DF2's lattice (a = 2.711, c = 4.276 Å), and is 6.5 Å thick, with its lowest 50% of atoms held. In rev-vdW-DF2 its surface energy is 10% above that of the lowest face that was tried, (0001). In rev-vdW-DF2's tests of this slab with Cl, CO and an adatom, a finer k-mesh than the energies' moved an energy of adsorption by up to 0.02 eV (1.0%), a wider cell (where the site was the same) by 0.008 eV (0.4%), and more held layers by 0.09 eV (4.8%), where the percentages are of those energies' mean size.", "method": "Plane-wave PAW DFT. rev-vdW-DF2 made the structures and vibrations, from starts that learned potentials proposed, and r²SCAN+rVV10, optB88-vdW and RPBE are single points on those structures. optB88-vdW is close kin to rev-vdW-DF2, so their agreement shows little, and RPBE has no dispersion, so it binds large fragments too weakly. A star marks what is adsorbed. Each fragment is alone in its cell on a clean face, where a film that grows is crowded and rough. Energies are electronic, with no zero-point energy unless they say so. The slab is Ru56, with its lowest 28 atoms held, in a cell of 0.93 nm² by 25 Å, with a dipole correction. Its k-mesh is 2×2 shifted for structures and 3×3 for energies, which are extrapolated from a Gaussian smearing of 0.2 eV. Each energy had a search for lower electronic states. rev-vdW-DF2's also tested for a magnet, and the other methods have spin only where it found one. Free molecules and solids were relaxed in rev-vdW-DF2 too, in cells and meshes of their own, and each method has one cutoff for them and the slab. Atoms count as bonded within 1.22 times the sum of their covalent radii plus 0.1 Å, and hollows of different stacking aren't told apart. Wavenumbers are with the slab held still, so by the reduced mass the stretch of a bond to one of its atoms is too low, by up to about half where that atom is much the lighter.", "search": "The learned potential PET-MAD relaxed 112 starts, which were made by docking it at random sites. It then tried 96 changes to the lowest. Another learned potential relaxed 144 more starts. DFT relaxed 5 of the proposed structures.", "known_errors": ["Against 9 binding energies of H, O and small molecules on Ru, Rh and Ir, derived from measurements, the mean absolute error was 0.33 eV (29% of the mean size) in rev-vdW-DF2, 0.49 (43%) in r²SCAN+rVV10, 0.33 (29%) in optB88-vdW and 0.29 (25%) in RPBE. In rev-vdW-DF2, all of them were too strong. RPBE's error is mostly that of NH₃ and two alkanes, which it binds too weakly or not at all. In rev-vdW-DF2, 7 differences between them of over 0.2 eV (0.61 on average) were 25% off, and 100% had the right sign. So rev-vdW-DF2 missed our pass mark (0.2 eV and 25%, with differences under 50% off and 85% right in sign). Trends between faces are barely tested. No measured case had a halogen, a precursor or a large ligand, or was on Mo or a compound.", "A random 75 early fragments were searched again, about three times as hard and from another seed. In rev-vdW-DF2 that found a state over 0.1 eV lower (3% of a mean formation energy) in 6 of them, by at most 0.8 eV. The larger ones among them had had about 50 to 65 starts on PET-MAD, where later ones have 112."], "first_starts_that_became_something_else_on_PET-MAD": {"cyclo[CCCHCHCH]*": 5, "CCHCHCC* + H*": 2, "cyclo[CCH(CHC)CH]*": 1}, "formation_energy_eV": {"reaction": "5 CH4(g) → CCHCHCHC* + 8.5 H2(g)", "rev-vdW-DF2": 3.55, "r²SCAN+rVV10": 4.0, "optB88-vdW": 3.76, "RPBE": 5.37, "range": "1.82 eV, 44% of their mean size (0.45 eV without RPBE)", "signs": "agree"}, "in_rev-vdW-DF2": {"bonded": "C to 3 Ru; C to 1 Ru (×2); C to 4 Ru", "bonds_to_the_slab_Å": {"C1–Ru(s)": [2.0, 2.0, 2.11], "C2–Ru(s)": [2.22], "C6–Ru(s)": [2.27], "C8–Ru(s)": [2.07, 2.1, 2.2, 2.23]}, "own_bonds_Å": {"C1–C2": 1.42, "C2–H3": 1.1, "C2–C4": 1.45, "C4–H5": 1.09, "C4–C6": 1.42, "C6–H7": 1.1, "C6–C8": 1.43}, "bader_charge_e": -1.09, "bader_charges_e": {"C1": -0.47, "C2": -0.08, "H3": 0.06, "C4": -0.07, "H5": 0.05, "C6": -0.08, "H7": 0.05, "C8": -0.55}, "work_function_eV": {"clean": 5.2, "with_it": 4.6}, "d_band_centre_of_the_bonded_atoms_when_clean_eV": -1.38, "largest_move_of_a_slab_atom_Å": 0.15, "wavenumbers_cm-1": "126 185 276 283 385 397 437 493 531 565 764 786 804 891 935 1093 1177 1180 1323 1368 1390 2986 3028 3059", "poses_and_their_eV_above_it_on_the_structures_mesh": [["C to 3 Ru; C to 1 Ru (×2); C to 4 Ru", 0.0], ["C to 4 Ru (×2); C to 1 Ru (×3)", 0.29], ["C to 4 Ru (×2); C to 1 Ru", 0.45]], "structure_Å": "C1 0.00 0.00 1.27; C2 0.24 1.10 2.13; H3 1.07 1.09 2.84; C4 -0.71 2.19 2.27; H5 -0.40 3.01 2.92; C6 -2.08 2.16 1.90; H7 -2.75 2.85 2.44; C8 -2.59 1.30 0.87; Ru(s) -1.32 0.04 -0.23; Ru(s) 0.99 1.43 0.07; Ru(s) 0.89 -1.35 0.09; Ru(s) -1.32 2.79 -0.14; Ru(s) -3.98 0.02 0.04; Ru(s) -4.01 2.77 -0.01"}, "run_times": ["a search for a fragment's poses with the learned potential PET-MAD (64 atoms): 624 s on 16 vCPUs (Intel Xeon).", "relaxations with a learned potential, and not DFT (64 atoms): 21 s on one shared H100.", "rev-vdW-DF2 relaxation of a slab, 6 runs (56 to 64 atoms): 27 to 204 s each on 16 vCPUs (AMD EPYC).", "rev-vdW-DF2 single point on a slab, with a search for lower electronic states, 3 runs (56 to 64 atoms): 19 to 386 s each on 16 vCPUs (AMD EPYC).", "r²SCAN+rVV10 single point on a slab, with a search for lower electronic states, 2 runs (56 to 64 atoms): 107 to 151 s each on 16 vCPUs (AMD EPYC).", "optB88-vdW single point on a slab, with a search for lower electronic states, 2 runs (56 to 64 atoms): 68 to 101 s each on 16 vCPUs (Intel Xeon).", "RPBE single point on a slab, with a search for lower electronic states, 2 runs (56 to 64 atoms): 29 s each on 16 vCPUs (AMD EPYC).", "rev-vdW-DF2 force constants of an adsorbate by finite differences in the DFT code, 2 runs (64 atoms): 311 to 556 s each on 16 vCPUs (AMD EPYC, Intel Xeon)."]}